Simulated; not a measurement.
{"formula": "NbVF6", "space_group": "P-1", "property": "Raman spectrum", "method": {"name": "harmonic modes at Γ, from force constants by displacements in r²SCAN+U", "program": "The DFT code, with our own scripts for the modes and their symmetries", "known_error": "In our tests on 11 magnets with a gap, ten of them with a U, half of 62 measured Raman lines were met within 1.2%, and nine in ten within 3.8%."}, "notes": ["Only a few kinds of bond are examined in naming a mode's motion, so it may also stretch others.", "Scattering by magnons is left out.", "The remaining notes are on the crystal's structure and ground state.", "r²SCAN+U can choose the wrong magnetic order, or give one to a crystal that really has none."], "caution": "The crystal's structure or ground state is in some doubt; see the notes after the results.", "structure": {"cell": {"a": 5.246, "b": 5.26, "c": 5.531, "alpha": 64.7, "beta": 63.33, "gamma": 61.99}, "sites": [["Nb", "1a", 0, 0, 0], ["V", "1h", 0.5, 0.5, 0.5], ["F", "2i", 0.1475, 0.3409, 0.768], ["F", "2i", 0.2276, 0.8491, 0.2682], ["F", "2i", 0.3723, 0.7545, 0.7575]], "relaxed_in": "r²SCAN+U (U = 1 eV on V)", "starting_structure": "a calculated one from the Materials Project"}, "values": {"lines_allowed_by_symmetry": 9, "strongest_line_cm-1": null, "strongest_line_percent_of_area": null, "strongest_line_efficiency_1e-9_per_cm_per_sr": null, "total_efficiency_1e-9_per_cm_per_sr": null, "lines": [{"frequency_cm-1": 71, "symmetry": "Ag", "kinetic_energy_and_motion": "F 100%"}, {"frequency_cm-1": 96, "symmetry": "Ag", "kinetic_energy_and_motion": "F 100%"}, {"frequency_cm-1": 179, "symmetry": "Ag", "kinetic_energy_and_motion": "F 100%"}, {"frequency_cm-1": 232, "symmetry": "Ag", "kinetic_energy_and_motion": "F 100%"}, {"frequency_cm-1": 242, "symmetry": "Ag", "kinetic_energy_and_motion": "F 100%"}, {"frequency_cm-1": 248, "symmetry": "Ag", "kinetic_energy_and_motion": "F 100%"}, {"frequency_cm-1": 393, "symmetry": "Ag", "kinetic_energy_and_motion": "F 100%; stretches Nb–F and V–F"}, {"frequency_cm-1": 485, "symmetry": "Ag", "kinetic_energy_and_motion": "F 100%; stretches Nb–F and V–F"}, {"frequency_cm-1": 567, "symmetry": "Ag", "kinetic_energy_and_motion": "F 100%; stretches Nb–F and V–F"}], "optical_modes_by_where_symmetry_allows_them": {"Raman": "9Ag", "infrared": "12Au"}}, "ground_state": {"method": "r²SCAN+U", "program": "dft", "energy_above_hull_meV_per_atom": 5, "magnetic_order": "ferromagnetic"}, "notes_on_the_results": {"notes": ["The lines' areas aren't calculated. The DFT code gives a magnet's only in a GGA, and in PBEsol without a U this one has no gap, or almost none.", "A separate calculation of its harmonic spectrum, by frozen waves, found no imaginary mode at its own wavevectors.", "The remaining notes are on the crystal's structure and ground state.", "The crystal's relaxation began in space group R-3 with 8 atoms in the primitive cell, and didn't keep that symmetry.", "The crystal has moments on Nb, which has no U, and in our tests on such compounds the gap in r²SCAN+U was typically a third of HSE06's."]}, "run_times": {"this_property": ["r²SCAN+U finite-difference Γ-point phonons with their ground state (8 atoms, 7×7×7 k-mesh, spin-polarised): 8.0 min on 16 vCPUs (AMD EPYC).", "PBEsol single point (8 atoms, 100 k-points, spin-polarised): 11 s on 4 vCPUs (AMD EPYC).", "Together these used 2.1 vCPU-hours."]}}